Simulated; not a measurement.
{"formula": "SrPdIn5", "space_group": "P4/mmm", "property": "orbital make-up of the electronic states", "method": {"name": "r²SCAN, with Löwdin's projections of the states", "program": "our DFT code", "known_error": "In our tests on 61 crystals, our DFT code and VASP agreed within 0.05 eV on a centre and 1 point on a share nine times in ten, but another choice of orbitals often changes a share by 10 to 60% of itself, and typically moves a centre by 0.1 eV, or by 0.3 for an early metal's d and 0.7 for a metal's p."}, "notes": ["Our DFT code projects the states on free atoms' orbitals, made orthogonal by Löwdin's method, and our own script averages over energy, so counts and shares are approximate.", "A shell's centre is the mean energy of the middle 80% of its filled states, over all its element's atoms, and its marks are the means around their 10% and 90% points. Its count includes its share of the bonds, so a formally empty shell has one too.", "Energies are from the Fermi level, and states are counted down to −12 eV, or −17 for In 5s and In 5p. A shell may have gaps between its marks, so its centre is a mean and needn't be a level. Weight in a distant band can pull a mark far out, and the centre too.", "Densities of states are of both spins, and are converged to about 5%, except beside narrow peaks and in dips. Those at the Fermi level are averaged over about 0.1 eV, so beside a steep edge they take in its tail.", "The rest of the states lies in shells that aren't named, such as most elements' outer s, or in no orbital, as between the atoms. Most metals' empty p shells aren't projected on, so their neighbours' counts and shares take in part of that weight.", "The empty d shell of Sr is projected on for the shares, and not for the counts.", "The d shell of Sr is wide enough to take in part of the neighbours' states, so its weight at the Fermi level can be too high.", "These states are calculated without spin–orbit coupling, which would split In 5p."], "structure": {"cell": {"a": 4.773, "c": 7.674}, "sites": [["Sr", "1a", 0, 0, 0], ["Pd", "1b", 0, 0, 0.5], ["In", "1c", 0.5, 0.5, 0], ["In", "4i", 0, 0.5, 0.3045]], "relaxed_in": "r²SCAN", "starting_structure": "a calculated one from the Alexandria database"}, "values": {"filled_shells": {"Pd 4d": {"electrons_per_atom": 9.3, "centre_eV": -3.5, "lower_mark_eV": -4.7, "upper_mark_eV": -2.3}, "In 5s": {"electrons_per_atom": 1.2, "centre_eV": -5.32, "lower_mark_eV": -8.0, "upper_mark_eV": -1.6}, "In 5p": {"electrons_per_atom": 2.0, "centre_eV": -2.87, "lower_mark_eV": -6.8, "upper_mark_eV": -0.6}}, "states_at_the_fermi_level_per_eV_per_atom": 0.37, "mean_states_per_eV_per_atom_in_ranges_from_the_fermi_level": {"−1.5 to 0 eV": 0.41, "−0.3 to 0 eV": 0.36, "0 to 0.3 eV": 0.35, "0 to 1.5 eV": 0.4}, "shares_at_the_fermi_level_percent": {"In 5p": 61, "In 5s": 15, "Sr 4d": 14, "Pd 4d": 7, "the rest": 4}, "states_at_the_fermi_level_per_eV_per_atom_of_its_element": {"Sr 4d": 0.36, "Pd 4d": 0.18, "In 5s": 0.079, "In 5p": 0.32}}, "ground_state": {"method": "r²SCAN", "program": "our DFT code", "energy_above_hull_meV_per_atom": 43, "magnetic_order": "none"}, "notes_on_the_results": {"notes": ["Within 1.5 eV of the Fermi level the density of states, per eV and atom and averaged over about 0.1 eV, is highest (0.49) at −1.20 eV. Within 1.5 eV of the Fermi level it is lowest (0.33) at +1.30 eV."]}, "run_times": {"this_property": ["Our DFT code, r²SCAN single point with density of states, 2 runs (7 atoms, 320 k-points, 1,764-point k-mesh for the density of states): 47 s each on 4 vCPUs (AMD EPYC).", "Of these, the runs added for the analysis of the shells (methods run: r²SCAN) used 3.1 vCPU-minutes.", "Of these, the runs added for the analysis of the Fermi level (methods run: r²SCAN) used 3.1 vCPU-minutes.", "A calculation may also rest on runs that weren't added for it."]}}